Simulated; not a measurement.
{"material": "YS on Ga₂AsP(001)", "family": "metallic compounds on III–V and II–VI semiconductors", "design": {"semiconductor": "Ga2AsP", "face": "(001)", "contact": "YS"}, "name": "YS on Ga₂AsP(001)", "semiconductor": "Ga2AsP", "semiconductor_face": "(001)", "contact": "YS", "contact_structure": "relaxed from COD 1539528", "contact_space_group": "Fm-3m", "spin": "none, so any magnetic order is left out", "terminating_element": null, "segregated_element": null, "method": "Periodic cells of alternating semiconductor and contact, each with two interfaces and its own orientation of the contact, which takes the strain. The learned potential PET-MAD chose each cell's endings and arrangement. Our DFT code then relaxed all but the semiconductor's middle in r²SCAN (PAW, 480 eV). A barrier joins r²SCAN's Fermi level to the bulk's HSE06 band edges through the electrostatic potential in that middle, with spin–orbit coupling in the valence edge. It and the interface energy are means of the cell's two interfaces. The interface energy is against the bulk semiconductor and the strained contact, whose strain energy is the learned potential's, at the chemical potentials given, which are in the middle of any range that is left free, and against the pure element for any added atoms. That with no reservoir has each cell at the potentials that favour it least, of those that the two crystals allow with the difference between the two mixed elements held as given. A relaxation has settled once its forces are under 0.12 eV/Å and the next step promises under 0.03 eV, or once they are under 0.35 eV/Å and two steps have gained under 0.03 eV.", "check_against_measurements": {"summary": "This method failed its comparison with measurements on such contacts. Against 47 published barriers of cleanly laid contacts on III–V crystals, nearly all pure metals and two on an antimony-covered face, it was 0.30 eV off (root mean square), and 0.19 eV too low on average. The difference between two contacts on one crystal was 0.22 eV off, which is worse than the 0.17 eV of predicting none, though the difference between two semiconductors under one metal did beat that. These compounds, the ordered alloys and interface energies are unchecked. So these values are this method's, and aren't known to be a real contact's.", "properties": {}}, "notes": ["arsenic's chemical potential is against its layers as r²SCAN relaxed them, which lie much further apart than in grey arsenic", "every interface is clean and at 0 K; the search lets the outer 3 to 4 Å of each crystal mix, which for a reactive metal can take up most or all of the contact, as that may be only 11 Å thick", "the search is short and can miss the lowest arrangement, and the barriers have no image lowering or band bending", "the k-mesh is shifted to leave out the zone's centre, so states at a band's very edge aren't sampled; a negative barrier means that the Fermi level lies in the band, and its size is rough", "VASP supplied the band edges' small steps from the k-mesh to the true extrema, and the spin–orbit shift", "the two mixed elements' chemical potentials differ as the energies of formation of GaAs and GaP do, or as nearly as the contact allows", "Ga₂AsP is an ordered crystal, which stands for the alloy with equal parts"], "caution": "Some of these results are doubtful; see the notes after them.", "electron_barrier_eV": 1.52, "hole_barrier_eV": 0.29, "hse06_band_gap_eV": 1.81, "interface_energy_J_per_m2": 0.09, "interface_energy_with_no_reservoir_J_per_m2": 0.42, "values_are": "means over the cells", "cells_without_a_result": 0, "barrier_standard_error_eV": 0.24, "barrier_standard_error_is": "from these cells' scatter", "chemical_potentials_against_the_elements_eV": {"Ga": -0.44, "As": -0.44, "P": -0.59, "Y": -2.28, "S": -2.28}, "cells": [{"contact_face": "(100)", "contact_strains_percent": [0.6, 0.6], "area_angstrom2": 61.8, "formula": "As20Ga36P20S20Y20", "electron_barrier_eV": 1.76, "hole_barrier_eV": 0.05, "interface_energy_J_per_m2": -0.01, "k_mesh": [4, 4, 1], "largest_force_eV_per_angstrom": 0.053, "relaxation_settled": true, "thickest_mixed_layer_angstrom": 0.0, "contact_atoms": 40, "contact_atoms_over_3.6_angstrom_from_the_semiconductors": 24, "structure_from_the_learned_potential": {"lattice_angstrom": [[7.861, 0.0, 0.0], [0.0, 7.861, 0.0], [3.93, 0.011, 41.599]], "species": ["S", "S", "S", "S", "Y", "Y", "Y", "Y", "S", "S", "S", "S", "Y", "Y", "Y", "Y", "P", "P", "P", "P", "Ga", "Ga", "Ga", "Ga", "As", "As", "As", "As", "Ga", "Ga", "Ga", "Ga", "P", "P", "P", "P", "Ga", "Ga", "Ga", "Ga", "As", "As", "As", "As", "Ga", "Ga", "Ga", "Ga", "P", "P", "P", "P", "Ga", "Ga", "Ga", "Ga", "As", "As", "As", "As", "Ga", "Ga", "Ga", "Ga", "P", "P", "P", "P", "Ga", "Ga", "Ga", "Ga", "As", "As", "As", "As", "Ga", "Ga", "Ga", "Ga", "P", "P", "P", "P", "Ga", "Ga", "Ga", "Ga", "As", "As", "As", "As", "Y", "Y", "Y", "Y", "S", "S", "S", "S", "S", "S", "S", "S", "Y", "Y", "Y", "Y", "Y", "Y", "Y", "Y", "S", "S", "S", "S"], "cartesian_positions_angstrom": [[1.961, 5.884, -17.957], [5.892, 1.953, -17.957], [1.961, 1.953, -17.957], [5.892, 5.884, -17.957], [-0.003, 3.917, -18.04], [3.927, 7.848, -18.04], [3.927, 3.917, -18.04], [-0.003, 7.848, -18.04], [-0.006, 3.918, -15.321], [3.924, 7.848, -15.321], [-0.006, 7.848, -15.321], [3.924, 3.918, -15.321], [5.889, 5.886, -14.465], [1.958, 5.886, -14.465], [1.958, 1.956, -14.465], [5.889, 1.956, -14.465], [5.897, 3.923, -12.524], [1.966, 7.854, -12.523], [5.896, 7.854, -12.523], [1.966, 3.923, -12.523], [0.001, 3.929, -11.202], [3.932, 7.859, -11.201], [0.001, 7.859, -11.201], [3.932, 3.929, -11.202], [0.001, 5.893, -9.735], [3.931, 5.893, -9.735], [0.001, 1.963, -9.736], [3.931, 1.963, -9.737], [1.966, 5.895, -8.311], [1.966, 1.964, -8.312], [5.896, 5.895, -8.311], [5.897, 1.964, -8.312], [5.896, -0.001, -6.946], [5.896, 3.928, -6.946], [1.965, 7.86, -6.946], [1.965, 3.928, -6.946], [0.0, 0.0, -5.61], [7.861, 3.931, -5.61], [3.93, 7.862, -5.61], [3.93, 3.931, -5.61], [0.0, 1.965, -4.171], [0.0, 5.896, -4.171], [3.93, 1.965, -4.171], [3.93, 5.896, -4.171], [5.896, 1.965, -2.731], [5.896, 5.896, -2.731], [1.965, 1.965, -2.731], [1.965, 5.896, -2.731], [5.896, 0.0, -1.39], [5.896, 3.931, -1.39], [1.965, 7.862, -1.39], [1.965, 3.931, -1.39], [0.0, 0.0, -0.048], [7.861, 3.931, -0.048], [3.93, 7.862, -0.048], [3.93, 3.931, -0.048], [0.0, 1.965, 1.39], [0.0, 5.896, 1.39], [3.93, 1.965, 1.39], [3.93, 5.896, 1.39], [5.896, 1.965, 2.83], [5.896, 5.896, 2.83], [1.965, 1.965, 2.83], [1.965, 5.896, 2.83], [5.896, 0.0, 4.172], [5.896, 3.931, 4.172], [1.965, 7.862, 4.172], [1.965, 3.931, 4.172], [0.0, 0.0, 5.513], [7.861, 3.931, 5.513], [3.93, 7.862, 5.513], [3.93, 3.931, 5.513], [-0.002, 1.964, 6.94], [-0.002, 5.896, 6.941], [3.929, 1.964, 6.942], [3.929, 5.895, 6.942], [5.894, 5.896, 8.396], [1.963, 1.966, 8.396], [5.895, 1.966, 8.396], [1.963, 5.896, 8.396], [5.891, 3.931, 9.724], [1.964, 3.931, 9.724], [1.964, 7.862, 9.723], [5.891, 7.862, 9.723], [-0.002, 3.931, 11.093], [3.929, 7.861, 11.095], [3.929, 3.93, 11.096], [-0.002, 7.861, 11.093], [3.923, 5.896, 12.527], [7.853, 5.896, 12.526], [7.853, 1.965, 12.526], [3.923, 1.965, 12.527], [1.957, 5.901, 14.584], [5.888, 5.901, 14.584], [5.888, 1.97, 14.584], [1.957, 1.97, 14.584], [3.921, 7.863, 15.371], [7.851, 7.863, 15.372], [7.851, 3.932, 15.372], [3.921, 3.932, 15.372], [5.89, 1.965, 17.981], [5.89, 5.896, 17.981], [1.959, 1.965, 17.981], [1.959, 5.896, 17.981], [3.925, 7.86, 18.094], [7.856, 7.86, 18.094], [7.856, 3.929, 18.094], [3.925, 3.929, 18.094], [5.892, 5.893, 20.811], [5.892, 1.962, 20.812], [1.962, 5.893, 20.811], [1.962, 1.962, 20.811], [3.925, 7.859, 20.825], [3.925, 3.929, 20.825], [7.856, 7.859, 20.825], [7.856, 3.929, 20.826]]}, "structure_relaxed_in_r2scan": {"lattice_angstrom": [[7.861, 0.0, 0.0], [0.0, 7.861, 0.0], [3.929, 0.011, 41.621]], "species": ["S", "S", "S", "S", "Y", "Y", "Y", "Y", "S", "S", "S", "S", "Y", "Y", "Y", "Y", "P", "P", "P", "P", "Ga", "Ga", "Ga", "Ga", "As", "As", "As", "As", "Ga", "Ga", "Ga", "Ga", "P", "P", "P", "P", "Ga", "Ga", "Ga", "Ga", "As", "As", "As", "As", "Ga", "Ga", "Ga", "Ga", "P", "P", "P", "P", "Ga", "Ga", "Ga", "Ga", "As", "As", "As", "As", "Ga", "Ga", "Ga", "Ga", "P", "P", "P", "P", "Ga", "Ga", "Ga", "Ga", "As", "As", "As", "As", "Ga", "Ga", "Ga", "Ga", "P", "P", "P", "P", "Ga", "Ga", "Ga", "Ga", "As", "As", "As", "As", "Y", "Y", "Y", "Y", "S", "S", "S", "S", "S", "S", "S", "S", "Y", "Y", "Y", "Y", "Y", "Y", "Y", "Y", "S", "S", "S", "S"], "cartesian_positions_angstrom": [[1.961, 5.883, -17.991], [5.892, 1.952, -17.991], [1.961, 1.952, -17.991], [5.892, 5.883, -17.991], [-0.004, 3.918, -17.999], [3.926, 7.848, -17.999], [3.926, 3.918, -17.999], [-0.004, 7.848, -17.999], [-0.003, 3.919, -15.328], [3.927, 7.85, -15.328], [-0.003, 7.85, -15.328], [3.927, 3.919, -15.328], [5.893, 5.886, -14.446], [1.963, 5.886, -14.446], [1.963, 1.956, -14.446], [5.893, 1.956, -14.446], [5.894, 3.922, -12.526], [1.963, 7.852, -12.526], [5.894, 7.852, -12.526], [1.963, 3.922, -12.526], [-0.002, 3.926, -11.197], [3.929, 7.856, -11.196], [-0.002, 7.856, -11.196], [3.929, 3.926, -11.197], [-0.001, 5.89, -9.735], [3.929, 5.89, -9.735], [-0.001, 1.96, -9.737], [3.929, 1.96, -9.737], [1.965, 5.893, -8.304], [1.964, 1.962, -8.305], [5.895, 5.893, -8.304], [5.895, 1.962, -8.305], [5.895, -0.002, -6.952], [5.895, 3.927, -6.952], [1.965, 7.859, -6.952], [1.965, 3.927, -6.952], [0.0, 0.0, -5.61], [7.861, 3.931, -5.61], [3.93, 7.862, -5.61], [3.93, 3.931, -5.61], [0.0, 1.965, -4.171], [0.0, 5.896, -4.171], [3.93, 1.965, -4.171], [3.93, 5.896, -4.171], [5.896, 1.965, -2.731], [5.896, 5.896, -2.731], [1.965, 1.965, -2.731], [1.965, 5.896, -2.731], [5.896, 0.0, -1.39], [5.896, 3.931, -1.39], [1.965, 7.862, -1.39], [1.965, 3.931, -1.39], [0.0, 0.0, -0.048], [7.861, 3.931, -0.048], [3.93, 7.862, -0.048], [3.93, 3.931, -0.048], [0.0, 1.965, 1.39], [0.0, 5.896, 1.39], [3.93, 1.965, 1.39], [3.93, 5.896, 1.39], [5.896, 1.965, 2.83], [5.896, 5.896, 2.83], [1.965, 1.965, 2.83], [1.965, 5.896, 2.83], [5.896, 0.0, 4.172], [5.896, 3.931, 4.172], [1.965, 7.862, 4.172], [1.965, 3.931, 4.172], [0.0, 0.0, 5.513], [7.861, 3.931, 5.513], [3.93, 7.862, 5.513], [3.93, 3.931, 5.513], [-0.001, 1.965, 6.949], [-0.001, 5.896, 6.949], [3.929, 1.965, 6.95], [3.929, 5.896, 6.95], [5.895, 5.896, 8.399], [1.963, 1.965, 8.399], [5.895, 1.965, 8.399], [1.963, 5.896, 8.399], [5.892, 3.93, 9.73], [1.965, 3.93, 9.73], [1.965, 7.861, 9.729], [5.892, 7.861, 9.729], [-0.002, 3.929, 11.085], [3.929, 7.86, 11.087], [3.929, 3.929, 11.088], [-0.002, 7.86, 11.085], [3.926, 5.895, 12.517], [7.856, 5.895, 12.516], [7.856, 1.964, 12.516], [3.926, 1.964, 12.517], [1.96, 5.894, 14.54], [5.891, 5.894, 14.54], [5.891, 1.963, 14.54], [1.96, 1.963, 14.54], [3.925, 7.859, 15.383], [7.856, 7.859, 15.384], [7.856, 3.928, 15.384], [3.925, 3.928, 15.384], [5.891, 1.963, 18.029], [5.891, 5.894, 18.029], [1.96, 1.963, 18.029], [1.96, 5.894, 18.029], [3.926, 7.859, 18.058], [7.856, 7.859, 18.058], [7.856, 3.928, 18.058], [3.926, 3.928, 18.058], [5.891, 5.893, 20.831], [5.891, 1.963, 20.831], [1.96, 5.893, 20.831], [1.96, 1.963, 20.831], [3.926, 7.859, 20.838], [3.926, 3.928, 20.838], [7.856, 7.859, 20.838], [7.856, 3.928, 20.838]]}}, {"contact_face": "(100)", "contact_strains_percent": [0.6, 0.6], "area_angstrom2": 77.2, "formula": "As25Ga46P25S24Y25", "electron_barrier_eV": 1.28, "hole_barrier_eV": 0.53, "interface_energy_J_per_m2": 0.19, "rough_electron_barriers_at_the_semiconductors_upper_and_lower_faces_from_the_field_in_its_middle_eV": [1.19, 1.36], "k_mesh": [4, 4, 1], "largest_force_eV_per_angstrom": 0.031, "relaxation_settled": true, "thickest_mixed_layer_angstrom": 1.6, "contact_atoms": 49, "contact_atoms_over_3.6_angstrom_from_the_semiconductors": 31, "structure_from_the_learned_potential": {"lattice_angstrom": [[-7.861, 3.931, 0.0], [-3.93, -7.861, 0.0], [-4.011, -0.226, 41.869]], "species": ["S", "Y", "Y", "S", "S", "Y", "S", "Y", "S", "Y", "S", "S", "S", "S", "Y", "P", "Y", "Y", "Y", "Y", "Ga", "P", "P", "P", "P", "Ga", "Ga", "Ga", "Ga", "Ga", "As", "As", "As", "As", "As", "Ga", "Ga", "Ga", "Ga", "Ga", "P", "P", "P", "P", "P", "Ga", "Ga", "Ga", "Ga", "Ga", "As", "As", "As", "As", "As", "Ga", "Ga", "Ga", "Ga", "Ga", "P", "P", "P", "P", "P", "Ga", "Ga", "Ga", "Ga", "Ga", "As", "As", "As", "As", "As", "Ga", "Ga", "Ga", "Ga", "Ga", "P", "P", "P", "P", "P", "Ga", "Ga", "Ga", "Ga", "Ga", "As", "As", "As", "As", "As", "Ga", "Ga", "Ga", "Ga", "Ga", "P", "P", "P", "P", "P", "Ga", "Ga", "Ga", "Ga", "Ga", "As", "As", "As", "As", "As", "Y", "Y", "Y", "Y", "S", "S", "S", "Y", "S", "S", "Y", "Y", "Y", "Y", "Y", "S", "S", "S", "S", "S", "Y", "Y", "Y", "Y", "Y", "S", "S", "S", "S", "S"], "cartesian_positions_angstrom": [[-7.901, 2.397, -18.008], [-8.314, -0.342, -18.11], [-2.781, -1.157, -18.108], [-8.692, -3.111, -17.949], [-5.562, -0.759, -18.001], [-3.564, -6.662, -18.047], [-3.206, -3.897, -17.924], [-5.168, 2.005, -18.032], [-6.324, -6.268, -17.904], [-5.958, -3.513, -17.944], [-8.283, -0.307, -15.417], [-2.873, -1.238, -15.409], [-3.551, -6.561, -15.332], [-5.089, 1.966, -15.3], [-5.595, -0.758, -15.149], [-6.04, -3.55, -15.055], [-6.274, -6.41, -14.921], [-3.23, -3.88, -14.815], [-8.82, -3.013, -14.393], [-7.954, 1.89, -13.478], [-5.919, -3.036, -12.604], [-1.872, 0.041, -12.573], [-9.684, -0.221, -12.531], [-5.911, -0.481, -12.445], [-10.011, -4.264, -12.376], [-3.839, -3.805, -11.328], [-7.94, -3.915, -11.301], [-3.841, -0.06, -11.247], [-4.008, -7.673, -11.08], [-7.845, -0.162, -11.03], [-7.828, -5.894, -9.855], [-7.88, 1.976, -9.766], [-3.87, -1.96, -9.725], [-3.952, -5.717, -9.732], [-7.905, -2.089, -9.633], [-5.866, 1.963, -8.379], [-5.924, -5.876, -8.329], [-5.862, -1.985, -8.301], [-1.942, -1.983, -8.274], [-9.879, -1.957, -8.254], [-9.838, -3.956, -6.966], [-1.965, -3.93, -6.923], [-5.898, -3.938, -6.944], [-5.888, 0.005, -6.983], [-1.958, 0.014, -6.966], [-7.861, -3.931, -5.61], [-7.861, 0.0, -5.61], [-3.93, -3.931, -5.61], [-3.93, 0.0, -5.61], [0.0, 0.0, -5.61], [-7.861, -1.965, -4.171], [-7.861, 1.965, -4.171], [-3.93, -1.965, -4.171], [-3.93, 1.965, -4.171], [-3.93, -5.896, -4.171], [-9.826, -1.965, -2.731], [-1.965, -1.965, -2.731], [-5.896, -1.965, -2.731], [-5.896, 1.965, -2.731], [-5.896, -5.896, -2.731], [-9.826, -3.931, -1.39], [-1.965, -3.931, -1.39], [-5.896, -3.931, -1.39], [-5.896, 0.0, -1.39], [-1.965, 0.0, -1.39], [-7.861, -3.931, -0.048], [-7.861, 0.0, -0.048], [-3.93, -3.931, -0.048], [-3.93, 0.0, -0.048], [0.0, 0.0, -0.048], [-7.861, -1.965, 1.39], [-7.861, 1.965, 1.39], [-3.93, -1.965, 1.39], [-3.93, 1.965, 1.39], [-3.93, -5.896, 1.39], [-9.826, -1.965, 2.83], [-1.965, -1.965, 2.83], [-5.896, -1.965, 2.83], [-5.896, 1.965, 2.83], [-5.896, -5.896, 2.83], [-9.826, -3.931, 4.172], [-1.965, -3.931, 4.172], [-5.896, -3.931, 4.172], [-5.896, 0.0, 4.172], [-1.965, 0.0, 4.172], [-7.861, -3.931, 5.513], [-7.861, 0.0, 5.513], [-3.93, -3.931, 5.513], [-3.93, 0.0, 5.513], [0.0, 0.0, 5.513], [-7.831, -1.965, 6.947], [-7.89, 1.961, 6.94], [-3.935, -1.969, 6.965], [-3.904, 1.964, 6.956], [-3.959, -5.891, 6.954], [-5.904, 1.918, 8.321], [-9.824, -1.921, 8.322], [-1.975, -1.932, 8.411], [-5.886, -1.994, 8.427], [-5.896, -5.888, 8.453], [-9.843, -3.935, 9.569], [-5.924, -0.007, 9.713], [-9.77, 0.01, 9.71], [-1.97, 0.011, 9.804], [-5.904, -3.932, 9.837], [-11.652, -3.92, 11.024], [-8.062, -3.954, 11.044], [-3.789, -3.939, 11.093], [-4.031, 0.027, 11.102], [-7.838, -0.032, 11.131], [-7.809, 1.997, 12.495], [-7.927, -2.028, 12.53], [-3.835, -5.91, 12.611], [-4.016, 1.954, 12.628], [-3.922, -1.928, 12.655], [-5.958, -3.963, 13.295], [-1.806, -0.083, 13.55], [-9.657, -1.231, 14.68], [-6.103, 1.574, 14.745], [-1.404, -2.298, 15.567], [-9.944, -3.744, 15.584], [-6.763, -1.082, 15.586], [-4.12, -1.819, 15.564], [-4.491, -4.462, 15.592], [-3.532, 0.787, 15.643], [-9.956, -3.726, 18.236], [-1.293, -2.16, 18.263], [-6.843, -1.358, 18.269], [-4.486, -4.551, 18.284], [-3.644, 0.994, 18.309], [-9.581, -0.987, 18.259], [-6.406, 1.409, 18.308], [-4.075, -1.781, 18.317], [-4.836, -7.285, 18.339], [-7.22, -4.12, 18.341], [-4.857, -7.266, 21.126], [-4.064, -1.766, 21.081], [-7.19, -4.124, 21.133], [-6.419, 1.369, 21.128], [-9.559, -0.969, 21.08], [-3.675, 0.99, 21.075], [-6.817, -1.372, 21.031], [-9.957, -3.732, 21.11], [-1.305, -2.153, 21.06], [-4.447, -4.52, 21.036]]}, "structure_relaxed_in_r2scan": {"lattice_angstrom": [[-7.861, 3.931, 0.0], [-3.93, -7.861, 0.0], [-4.022, -0.229, 41.892]], "species": ["S", "Y", "Y", "S", "S", "Y", "S", "Y", "S", "Y", "S", "S", "S", "S", "Y", "P", "Y", "Y", "Y", "Y", "Ga", "P", "P", "P", "P", "Ga", "Ga", "Ga", "Ga", "Ga", "As", "As", "As", "As", "As", "Ga", "Ga", "Ga", "Ga", "Ga", "P", "P", "P", "P", "P", "Ga", "Ga", "Ga", "Ga", "Ga", "As", "As", "As", "As", "As", "Ga", "Ga", "Ga", "Ga", "Ga", "P", "P", "P", "P", "P", "Ga", "Ga", "Ga", "Ga", "Ga", "As", "As", "As", "As", "As", "Ga", "Ga", "Ga", "Ga", "Ga", "P", "P", "P", "P", "P", "Ga", "Ga", "Ga", "Ga", "Ga", "As", "As", "As", "As", "As", "Ga", "Ga", "Ga", "Ga", "Ga", "P", "P", "P", "P", "P", "Ga", "Ga", "Ga", "Ga", "Ga", "As", "As", "As", "As", "As", "Y", "Y", "Y", "Y", "S", "S", "S", "Y", "S", "S", "Y", "Y", "Y", "Y", "Y", "S", "S", "S", "S", "S", "Y", "Y", "Y", "Y", "Y", "S", "S", "S", "S", "S"], "cartesian_positions_angstrom": [[-7.876, 2.391, -18.015], [-8.278, -0.344, -18.063], [-2.754, -1.164, -18.064], [-8.67, -3.103, -17.932], [-5.523, -0.754, -17.985], [-3.551, -6.669, -18.01], [-3.18, -3.905, -17.928], [-5.135, 2.014, -17.998], [-6.305, -6.271, -17.905], [-5.94, -3.512, -17.933], [-8.258, -0.334, -15.379], [-2.846, -1.232, -15.383], [-3.539, -6.591, -15.311], [-5.043, 1.975, -15.29], [-5.572, -0.742, -15.138], [-5.985, -3.543, -15.073], [-6.236, -6.414, -14.88], [-3.163, -3.9, -14.861], [-8.796, -3.077, -14.434], [-8.001, 1.944, -13.479], [-5.932, -3.049, -12.574], [-1.879, 0.103, -12.524], [-9.715, -0.18, -12.526], [-5.912, -0.492, -12.452], [-10.001, -4.275, -12.386], [-3.852, -3.812, -11.301], [-7.962, -3.931, -11.272], [-3.864, -0.063, -11.234], [-3.986, -7.685, -11.057], [-7.848, -0.154, -11.05], [-7.832, -5.908, -9.825], [-7.882, 1.973, -9.766], [-3.881, -1.958, -9.708], [-3.944, -5.727, -9.709], [-7.909, -2.075, -9.64], [-5.875, 1.964, -8.363], [-5.919, -5.884, -8.31], [-5.874, -1.981, -8.293], [-1.942, -1.98, -8.269], [-9.871, -1.951, -8.24], [-9.839, -3.952, -6.96], [-1.963, -3.924, -6.918], [-5.899, -3.936, -6.942], [-5.893, 0.007, -6.975], [-1.957, 0.009, -6.957], [-7.861, -3.931, -5.61], [-7.861, 0.0, -5.61], [-3.93, -3.931, -5.61], [-3.93, 0.0, -5.61], [0.0, 0.0, -5.61], [-7.861, -1.965, -4.171], [-7.861, 1.965, -4.171], [-3.93, -1.965, -4.171], [-3.93, 1.965, -4.171], [-3.93, -5.896, -4.171], [-9.826, -1.965, -2.731], [-1.965, -1.965, -2.731], [-5.896, -1.965, -2.731], [-5.896, 1.965, -2.731], [-5.896, -5.896, -2.731], [-9.826, -3.931, -1.39], [-1.965, -3.931, -1.39], [-5.896, -3.931, -1.39], [-5.896, 0.0, -1.39], [-1.965, 0.0, -1.39], [-7.861, -3.931, -0.048], [-7.861, 0.0, -0.048], [-3.93, -3.931, -0.048], [-3.93, 0.0, -0.048], [0.0, 0.0, -0.048], [-7.861, -1.965, 1.39], [-7.861, 1.965, 1.39], [-3.93, -1.965, 1.39], [-3.93, 1.965, 1.39], [-3.93, -5.896, 1.39], [-9.826, -1.965, 2.83], [-1.965, -1.965, 2.83], [-5.896, -1.965, 2.83], [-5.896, 1.965, 2.83], [-5.896, -5.896, 2.83], [-9.826, -3.931, 4.172], [-1.965, -3.931, 4.172], [-5.896, -3.931, 4.172], [-5.896, 0.0, 4.172], [-1.965, 0.0, 4.172], [-7.861, -3.931, 5.513], [-7.861, 0.0, 5.513], [-3.93, -3.931, 5.513], [-3.93, 0.0, 5.513], [0.0, 0.0, 5.513], [-7.839, -1.964, 6.944], [-7.887, 1.962, 6.938], [-3.933, -1.967, 6.961], [-3.904, 1.965, 6.956], [-3.962, -5.892, 6.954], [-5.905, 1.922, 8.326], [-9.828, -1.927, 8.329], [-1.972, -1.936, 8.411], [-5.89, -1.992, 8.416], [-5.898, -5.889, 8.459], [-9.843, -3.936, 9.576], [-5.912, -0.008, 9.708], [-9.788, 0.009, 9.712], [-1.974, 0.003, 9.804], [-5.898, -3.924, 9.824], [-11.67, -3.914, 11.012], [-8.033, -3.953, 11.019], [-3.816, -3.929, 11.089], [-4.023, 0.011, 11.102], [-7.842, -0.034, 11.097], [-7.81, 1.987, 12.473], [-7.91, -2.025, 12.497], [-3.844, -5.896, 12.588], [-4.003, 1.957, 12.592], [-3.929, -1.937, 12.666], [-5.986, -3.95, 13.368], [-1.769, -0.075, 13.564], [-9.645, -1.257, 14.625], [-6.098, 1.577, 14.696], [-1.363, -2.312, 15.578], [-9.933, -3.751, 15.581], [-6.735, -1.103, 15.586], [-4.073, -1.815, 15.551], [-4.449, -4.461, 15.61], [-3.522, 0.799, 15.632], [-9.939, -3.739, 18.227], [-1.265, -2.165, 18.252], [-6.83, -1.363, 18.246], [-4.468, -4.562, 18.284], [-3.618, 0.993, 18.294], [-9.564, -0.99, 18.304], [-6.381, 1.386, 18.328], [-4.053, -1.785, 18.333], [-4.819, -7.292, 18.362], [-7.195, -4.122, 18.352], [-4.834, -7.279, 21.141], [-4.044, -1.775, 21.104], [-7.186, -4.134, 21.136], [-6.394, 1.375, 21.143], [-9.551, -0.99, 21.116], [-3.649, 0.981, 21.095], [-6.798, -1.378, 21.055], [-9.94, -3.741, 21.115], [-1.287, -2.17, 21.082], [-4.44, -4.532, 21.067]]}}], "notes_on_the_results": {"notes": ["in cells 1 and 2 the two interfaces together are rich in the semiconductor's anions, as the search could choose among a face's endings and add atoms; a real contact with fewer to draw on could have another barrier", "at hole barriers under 0.13 eV the Fermi level is inside r²SCAN's own valence band, whose holes may hold the barrier up", "in 1 of its 2 cells the two crystals have mixed, so the interface isn't abrupt: the barrier there is that of the mixed layer found, and not of the contact's own crystal and face, and the interface energy includes the heat of that reaction, as far as this thin cell and short search let it go", "the search could add or remove atoms at the chemical potentials given, as if from a reservoir, and the interface energy includes what that gained; had the two crystals been their only source, with pure elements left over or the alloy's proportions shifted, the same cells would give 0.42 J/m², or less if those elements reacted in turn", "along (001) this ordered alloy is a stack of pure planes, and the search tried only three of each face's four endings, so which parent compound's layer meets the contact, and a surplus of up to a plane, may come from that limit or from only a slight preference"]}, "run_times": ["structure search with the learned potential PET-MAD, 3 runs (116 to 145 atoms): 385 to 623 s each on 16 vCPUs (AMD EPYC).", "r²SCAN relaxation in our DFT code, 2 runs (116 to 145 atoms): 124 to 377 s each on 16 vCPUs (AMD EPYC, Intel Xeon).", "r²SCAN single point in our DFT code (116 atoms): 1,014 s on 16 vCPUs (Intel Xeon).", "r²SCAN single point in our DFT code (145 atoms): 296 s on 16 vCPUs (Intel Xeon)."]}